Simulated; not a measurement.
{"formula": "Sc7SiS5", "space_group": "Cmcm", "property": "vacancy", "of": {"defect": "Si vacancy", "charge": 0}, "method": {"name": "r²SCAN supercell, relaxed in a fixed cell", "program": "dft", "known_error": "In 25 pure metals the vacancy's energy was 0.3 eV from the measured one on average and up to 1.1 eV off; no alloy or metallic compound was checked, and of magnetic compounds only two oxides, whose O vacancies were 0.3 and 0.9 eV too high."}, "notes": ["It is in a supercell of 78 atoms that repeats every 8.2 Å.", "In the compound the chemical potential of Si is at most its element's, and wherever it is lower, the vacancy costs less by as much."], "caution": "Some of these results are doubtful; see the notes after them.", "values": {"formation_energy_with_its_atom_put_in_its_element_eV": 2.57, "the_same_with_no_atom_moved_eV": 3.07, "element_as": "Si (space group Fd-3m)", "change_of_net_moment_muB": null}, "structure": {"cell": {"a": 3.694, "b": 12.069, "c": 21.541}, "sites": [["Sc", "4c", 0, 0.4659, 0.25], ["Sc", "8f", 0, 0.0952, 0.6174], ["Sc", "8f", 0, 0.1854, 0.1787], ["Sc", "8f", 0, 0.3616, 0.5372], ["Si", "4c", 0, 0.8052, 0.25], ["S", "4a", 0, 0, 0], ["S", "8f", 0, 0.2752, 0.0725], ["S", "8f", 0, 0.4521, 0.6432]], "relaxed_in": "r²SCAN", "starting_structure": "a calculated one from the Alexandria database"}, "ground_state": {"method": "r²SCAN", "program": "dft", "energy_above_hull_meV_per_atom": 15, "magnetic_order": "none"}, "notes_on_the_results": {"notes": ["Relaxing moves the nearest atoms: 8 Sc by between 0.30 Å inwards and 0.26 Å outwards. The only distance that shortens by 0.4 Å or more, to under 3.6 Å, is Sc–Sc, from 3.69 to 3.20 Å.", "Some of its spins oppose each other, with up to 0.2 μB on one atom.", "A learned potential (PET-OMat) gave DFT its first guess, and found no other low minimum by pushing the atoms around this vacancy. From the undistorted crystal, DFT reached the same energy.", "It came out with a moment of 1.1 μB, which isn't settled, since r²SCAN gives false moments to some non-magnetic metals."]}, "run_times": {"this_property": ["The learned potential PET-OMat, relaxations of a supercell with a vacancy (77 atoms, 1 defect position): 42 s on 16 vCPUs (AMD EPYC).", "r²SCAN relaxation in a fixed cell, 7 runs (16 k-points): from 40 s (78 atoms, 4 steps) to 4.1 min (77 atoms, spin-polarised, 5 steps) on 16 vCPUs, summing to 17 min.", "r²SCAN single point, 11 runs: from 66 s (26 atoms, 288 k-points) to 12 min (77 atoms, 96 k-points, spin-polarised) on 16 vCPUs, summing to 48 min.", "r²SCAN single point (26 atoms, 48 k-points): 13 s on 4 vCPUs (Intel Xeon 6975P-C).", "Together these used 17 vCPU-hours.", "Its runs, timed or not, include those on the perfect crystal, but not any shared ones behind its element's energy."]}}